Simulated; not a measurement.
{"formula": "BaCaNi3", "space_group": "P3m1", "property": "Bader charges", "method": {"name": "r²SCAN+rVV10, with Bader's analysis of the density", "program": "our DFT code", "known_error": "In our tests on over 100 crystals, our DFT code's and VASP's mean charges of an element differed by 0.01 e in the median, and by about 0.3 e at most, in perchlorates, where our DFT code's match a calculation with all the electrons."}, "notes": ["Sites are numbered by element in the order of the structure's list, and are given only where an element's atoms differ by 0.05 e or more.", "A Bader charge is not an oxidation state: in a salt it's usually smaller, and in an alloy it also counts how the atoms share the space.", "Our own script averages the atoms' charges, and gives any maximum of the density on a bond between two like atoms of a non-metal or metalloid to those atoms.", "Electrons between the atoms, as in an electride, count as an atom's unless the density has a maximum there."], "caution": "The crystal's structure or ground state is in some doubt; see the notes after the results.", "structure": {"cell": {"a": 4.056, "c": 8.593}, "sites": [["Ba", "1a", 0, 0, 0], ["Ca", "1b", "1/3", "2/3", 0.4506], ["Ni", "1a", 0, 0, 0.6734], ["Ni", "1b", "1/3", "2/3", 0.7528], ["Ni", "1c", "2/3", "1/3", 0.7037]], "relaxed_in": "r²SCAN+rVV10", "starting_structure": "a calculated one from the Open Quantum Materials Database"}, "values": {"mean_charges_e": {"Ba": 0.83, "Ca": 0.81, "Ni": -0.55}, "charges_of_unlike_sites_e": {"Ni1": -0.63, "Ni2": -0.52, "Ni3": -0.48}, "mean_basin_volumes_Å3": {"Ba": 37.2, "Ca": 31.9, "Ni": 17.8}}, "ground_state": {"method": "r²SCAN+rVV10", "program": "our DFT code", "energy_above_hull_meV_per_atom": 62, "magnetic_order": "ferromagnetic", "kind_of_order_is_decided_in_this_method": false}, "notes_on_the_results": {"notes": ["The remaining notes are on the crystal's structure and ground state.", "The magnetic order is undecided, since the lowest states are too close to rank with confidence. DFT often gives a metal weak moments that the real one lacks, so this one's may not be real."]}, "run_times": {"this_property": ["Our DFT code, r²SCAN+rVV10 single point with Bader charges (5 atoms, 882 k-points, spin-polarised): 47 s on 16 vCPUs (AMD EPYC)."]}}